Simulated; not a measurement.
{"material": "amorphous W₆₀Ir₄₀", "nominal_atomic_percent": {"Ir": 40.0, "W": 60.0}, "how_its_cells_were_made": "The learned potential PET-MAD-S 1.6 cooled 6 melts of about 100 atoms (starting temperature 2800 to 3100 K) at 67 to 220 K/ps, with its pressure corrected to DFT's, to 45% of their starting temperature, and then to 300 K in a few ps. VASP, in r²SCAN at one k-point, without spin, then relaxed each glass's atoms and volume at 0 K. So fast a quench leaves more disorder than a real glass has, and the composition may really crystallise or unmix.", "cell": "Number 4 of 4. One cell's values scatter about the glass's.", "atoms_in_the_cell": {"Ir": 40, "W": 60}, "structure": {"method": "A learned potential's quench, relaxed in r²SCAN by VASP.", "cubic_cell_side_angstrom": 11.65, "positions_angstrom": {"Ir": [[6.05, 3.4, 2.11], [2.86, 4.97, 2.71], [0.54, 8.4, 10.75], [5.89, 10.09, 3.45], [6.73, 6.67, 10.95], [6.96, 6.33, 5.76], [3.36, 3.51, 7.18], [9.9, 4.73, 2.15], [10.23, 5.21, 8.62], [7.79, 11.19, 4.93], [0.85, 4.42, 0.99], [5.92, 1.51, 0.11], [5.62, 10.49, 0.77], [3.8, 10.02, 8.08], [8.53, 4.26, 6.55], [5.49, 0.92, 4.87], [5.1, 11.24, 9.92], [1.9, 9.56, 4.58], [1.89, 11.35, 6.62], [9.22, 8.46, 4.77], [10.72, 11.39, 1.72], [6.47, 1.62, 9.01], [1.56, 0.73, 1.85], [2.68, 4.72, 10.56], [10.83, 3.32, 4.47], [4.29, 1.06, 7.47], [9.22, 7.4, 2.14], [10.16, 0.6, 5.99], [3.42, 10.3, 2.38], [9.35, 1.27, 3.55], [2.72, 0.55, 4.29], [4.53, 5.72, 6.52], [0.54, 11.21, 11.01], [1.23, 3.01, 8.74], [8.93, 0.59, 8.45], [8.14, 11.58, 0.65], [4.72, 5.5, 0.76], [6.73, 8.99, 5.82], [2.95, 9.6, 10.96], [6.15, 3.69, 5.2]], "W": [[5.2, 5.51, 3.58], [6.42, 11.22, 7.4], [8.46, 2.73, 0.8], [5.23, 8.62, 10.23], [2.52, 7.94, 6.56], [11.42, 9.76, 6.38], [11.62, 0.53, 8.37], [2.5, 0.56, 9.23], [0.14, 7.37, 5.32], [0.35, 5.8, 10.38], [1.33, 9.85, 8.77], [4.47, 7.87, 4.63], [11.52, 6.99, 1.2], [9.38, 5.81, 4.51], [2.86, 7.47, 9.3], [7.79, 1.73, 6.34], [1.22, 9.64, 1.39], [11.2, 8.99, 3.22], [4.27, 10.37, 5.59], [10.96, 2.35, 1.71], [10.01, 0.85, 10.82], [2.39, 5.42, 5.25], [10.02, 9.41, 0.28], [2.59, 7.02, 0.41], [10.47, 2.72, 7.49], [3.72, 3.0, 4.68], [10.82, 3.26, 10.52], [8.69, 10.12, 2.75], [7.66, 5.68, 8.73], [10.23, 9.78, 9.19], [2.22, 7.57, 2.99], [11.35, 5.05, 6.33], [4.36, 1.12, 2.39], [9.44, 7.46, 10.26], [0.36, 5.61, 3.4], [0.13, 7.52, 8.19], [7.29, 5.68, 1.64], [3.48, 3.12, 0.99], [6.96, 7.7, 3.47], [1.39, 2.13, 11.2], [0.17, 11.62, 4.16], [4.77, 5.6, 9.39], [6.97, 0.93, 2.69], [1.8, 5.47, 7.88], [7.45, 8.7, 0.74], [9.12, 5.11, 11.38], [8.9, 10.06, 6.97], [5.99, 3.78, 7.78], [8.18, 3.49, 3.73], [7.7, 10.56, 10.05], [5.12, 7.93, 7.48], [3.4, 0.45, 0.06], [4.88, 8.04, 1.71], [9.43, 7.38, 7.13], [8.49, 3.17, 9.29], [1.48, 2.84, 3.36], [7.42, 8.35, 8.71], [1.24, 2.14, 6.13], [4.1, 2.61, 9.82], [6.39, 3.93, 10.92]]}}, "density": {"method": "The volume that VASP's r²SCAN gave after the learned potential's quench.", "known_error": "Against 31 measured amorphous metals it was 3% high on average, and its root-mean-square error in a change was 9%.", "g_per_cm3": 19.7}, "resistivity": {"method": "Calculated by the Kubo–Greenwood formula, in r²SCAN without spin, by our plane-wave PAW DFT code, at 500 eV on a shifted 3×3×3 mesh. The formula's delta function is broadened to a half-width of 0.1 eV at 1/e of its height. The conductivity is averaged over the axes. The structure is VASP's relaxed one, with no thermal motion, so the temperature enters only by the Fermi function. Spin–orbit coupling, localisation beyond the cell, and a real sample's impurities, voids and surfaces are left out.", "known_error": "It narrowly missed our bar on 93 measured amorphous metals with under 40% of Mn, Fe and Co. It was about 10% low on average, and the root-mean-square error of the logarithm was 26% (32% among films), against 53% for one constant. By a split made afterwards, the 71 that are based on transition metals give 21% against 28%, with 83% of clearly different pairs in the right order, where our bar is 85%. All ten that measure over 300 µΩ cm came out at 0.4 to 0.7 of that. Only one of the 93 held nitrogen, and none was a boride or phosphide of an early transition metal.", "cautions": ["Some of these results are doubtful; see the notes after them."], "at_300_k_microohm_cm": 164.0, "at_other_broadenings_microohm_cm": {"0.05 eV": 180.0, "0.2 eV": 155.0, "0.4 eV": 146.0}, "notes_on_the_results": {"cautions": ["In this cell, the program found no broadening at which the conductivity is level at 300 K.", "Among the checked alloys that were calculated at 100 to 200 µΩ cm, one constant did as well as this method (22%), so a small difference from another such alloy may not be real."]}}, "density_of_states": {"method": "Our sums over the same levels, in r²SCAN without spin, by our plane-wave PAW DFT code, each broadened by exp(−x²/s²) with s = 0.15 eV, and counting both spins.", "known_error": "It wasn't checked against measurements. A measured Sommerfeld coefficient is larger than the bare one, by the electrons' coupling to vibrations and spins.", "at_the_fermi_level_per_ev_and_atom": 0.65}, "run_times": ["r²SCAN ground state and Kubo–Greenwood sums in our DFT code (100 atoms): 397 s on 16 vCPUs (AMD EPYC)."]}